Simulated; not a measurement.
{"formula": "Li4TiTcO6", "space_group": "C2", "property": "effective masses", "method": {"name": "r²SCAN without spin–orbit coupling or phonons, as the bare bands' conductivity masses, averaged over each edge's carriers at 300 K", "program": "The DFT code and BoltzTraP2 26.3.1"}, "notes": ["A carrier's mass is the harmonic mean over directions.", "The distance to the next band is the least at one k-point, among the states within 0.1 eV of the edge.", "The moments are held in their order, which a real crystal may have lost at 300 K. Another order, even of nearly the same energy, can halve or double a heavy mass.", "Values are capped at 50 mₑ. A heavier mass is only rough, and the interpolation's noise can make it far too light.", "The remaining notes are on the crystal's structure and ground state.", "r²SCAN can choose the wrong magnetic order, or give one to a crystal that really has none."], "caution": "Some of these results are doubtful; see the notes after them.", "structure": {"cell": {"a": 5.096, "b": 8.808, "c": 5.1, "beta": 109.64}, "sites": [["Li", "2a", 0, 0, 0], ["Li", "2a", 0, 0.3178, 0], ["Li", "2a", 0, 0.6565, 0], ["Li", "2b", 0, 0.1583, 0.5], ["Ti", "2b", 0, 0.4906, 0.5], ["Tc", "2b", 0, 0.8254, 0.5], ["O", "4c", 0.2276, 0.6551, 0.7343], ["O", "4c", 0.242, 0.4854, 0.27], ["O", "4c", 0.2473, 0.3357, 0.7312]], "relaxed_in": "r²SCAN", "starting_structure": "a calculated one from the Open Quantum Materials Database"}, "values": {"electron_mass_mₑ": 3.9, "electron_masses_by_direction_mₑ": {"along b": 2.2, "along a": 3.2, "normal to the ab plane": "over 50"}, "electron_density_of_states_mass_mₑ": 7.5, "effective_density_of_conduction_states_at_300_K_per_cm3": 5.2e+20, "distance_to_the_next_conduction_band_of_its_spin_eV": 0.03, "hole_mass_mₑ": 14, "hole_masses_by_direction_mₑ": {"along a": 8.5, "along b": 11, "normal to the ab plane": "over 50"}, "hole_density_of_states_mass_mₑ": 23, "effective_density_of_valence_states_at_300_K_per_cm3": 2.7e+21, "distance_to_the_next_valence_band_of_its_spin_eV": 0.02}, "ground_state": {"method": "r²SCAN", "program": "dft", "energy_above_hull_meV_per_atom": 18, "magnetic_order": "antiferromagnetic"}, "notes_on_the_results": {"notes": ["Electrons: 2.24 mₑ along b, 3.17 along a and 780 normal to the ab plane, with a harmonic mean of 3.93. Their density-of-states mass, with all bands and valleys, is 7.53 mₑ. At the edge's own wavevector, the next band of its spin lies 0.22 eV higher. Among the states within 0.1 eV of the edge, that vertical distance falls to about 0.03 eV.", "Holes: 8.52 mₑ along a, 11.0 along b and 370 normal to the ab plane, with a harmonic mean of 14.2. Their density-of-states mass, with all bands and valleys, is 22.8 mₑ. At the edge's own wavevector, the next band of its spin lies 0.22 eV lower. Among the states within 0.1 eV of the edge, that vertical distance falls to about 0.02 eV.", "The gap of these bands, 1.79 eV, is well under HSE06's, 3.11, so their edges may be other states than the real ones, or have other shapes.", "The magnetic cell is twice as large as the crystal's primitive cell. That folds the bands, so the next band can be the same one, brought from another wavevector.", "The remaining notes are on the crystal's structure and ground state.", "Without a U, the gap in r²SCAN of a compound with moments on an open d shell can be several times too narrow."], "on_the_method": {"known_error": "We have no test on magnets or on bands as narrow as its electrons' and holes', whose masses depend strongly on the functional, and whose real carriers often hop as small polarons."}}, "run_times": {"this_property": ["r²SCAN single point with band energies, 6 runs (24 atoms, 225 k-points, spin-polarised): from 15 s (bands at 2 k-points) to 2.1 min (bands at 320 k-points) on 16 vCPUs (Intel Xeon), summing to 6.0 min.", "BoltzTraP2, band interpolation and Boltzmann transport (24 atoms, 12 bands, 386 irreducible k-points): 12 s on 4 vCPUs (AMD EPYC).", "Together these used 97 vCPU-minutes."]}}